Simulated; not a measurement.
{"formula": "YPd7Au4", "space_group": "P-1", "property": "plasma frequency and Fermi velocity", "method": {"name": "r²SCAN", "program": "The DFT code and BoltzTraP2 26.3.1", "known_error": "In our tests on 28 metals, its plasma frequencies missed the measured ones by 13% in the median and were mostly too high, most of all in the magnets Fe and FeSn, at 1.7 and 2.6 times the measured."}, "notes": ["The sums over the Fermi surface are at 300 K, without spin–orbit coupling. The plasma frequency is Drude's, unscreened. All electrons are taken to have one mean free path λ, which isn't calculated. Correlations that make electrons heavier are left out."], "caution": "Some of these results are doubtful; see the notes after them.", "structure": {"cell": {"a": 4.952, "b": 5.708, "c": 7.612, "alpha": 101.85, "beta": 109.25, "gamma": 90.32}, "sites": [["Y", "1a", 0, 0, 0], ["Pd", "1c", 0, 0.5, 0], ["Pd", "2i", 0.0004, 0.669, 0.6685], ["Pd", "2i", 0.496, 0.9191, 0.6676], ["Pd", "2i", 0.4996, 0.7456, 0.9998], ["Au", "2i", 0.0036, 0.1727, 0.6638], ["Au", "2i", 0.4947, 0.5774, 0.3298]], "relaxed_in": "r²SCAN", "starting_structure": "a calculated one from the Alexandria database"}, "values": {"plasma_frequency_eV": 4.53, "rms_fermi_velocity_1e5_m_per_s": 6.49, "resistivity_times_mean_free_path_1e-16_ohm_m2": 16.4, "lowest_plasma_frequency_eV": 3.7, "highest_plasma_frequency_eV": 5.26, "resistivity_times_mean_free_path_along_best_axis_1e-16_ohm_m2": 12.6, "resistivity_times_mean_free_path_along_worst_axis_1e-16_ohm_m2": 24.4}, "ground_state": {"method": "r²SCAN", "program": "dft", "energy_above_hull_meV_per_atom": 13, "magnetic_order": "none"}, "notes_on_the_results": {"notes": ["The plasma frequency is 5.26 eV at 22° from [011], 4.51 at 17° from [110] and 3.70 at 15° from [101], with a root mean square of 4.53. On their own k-mesh, these sums have 0.31 states per eV and atom at the Fermi level.", "The resistivity times λ is 12.6 × 10⁻¹⁶ Ω m² at 17° from [1−1−1], 15.9 at 10° from [110] and 24.4 at 14° from [101], with a harmonic mean of 16.4.", "A check of the slopes at some points suggests that the interpolation makes the plasma frequency about 4% too low."]}, "run_times": {"this_property": ["r²SCAN single point with band energies, 31 runs (12 atoms, 240 k-points): from 29 s (bands at 196 k-points) to 53 s (bands at 812 k-points) on 16 vCPUs (AMD EPYC), summing to 20 min.", "BoltzTraP2, band interpolation and Boltzmann transport, 3 runs (12 atoms): from 6 s (8 bands, 196 irreducible k-points) to 14 s (8 bands, 1,410 irreducible k-points) on 4 vCPUs (AMD EPYC), summing to 27 s.", "BoltzTraP2, band interpolation and Boltzmann transport, 2 runs (12 atoms, 8 bands): 65 s (4,578 irreducible k-points) and 9.1 min (13,796 irreducible k-points) on 32 vCPUs.", "Together these used 11 vCPU-hours."]}}